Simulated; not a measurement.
{"formula": "Tl3Mn2CrS6", "space_group": "C2/m", "property": "Bader charges", "method": {"name": "r²SCAN, with Bader's analysis of the density", "program": "our DFT code", "known_error": "In our tests on over 100 crystals, our DFT code's and VASP's mean charges of an element differed by 0.01 e in the median, and by about 0.3 e at most, in perchlorates, where our DFT code's match a calculation with all the electrons."}, "notes": ["A Bader charge is not an oxidation state: in a salt it's usually smaller, and in an alloy it also counts how the atoms share the space.", "Our own script averages the atoms' charges, and gives any maximum of the density on a bond between two like atoms of a non-metal or metalloid to those atoms.", "Electrons between the atoms, as in an electride, count as an atom's unless the density has a maximum there.", "The values leave out spin–orbit coupling.", "The remaining notes are on the crystal's structure and ground state.", "Without a U, r²SCAN can turn an insulating sulfide or selenide with moments into a metal, as r²SCAN did GaV₄S₈ in our tests, though most such metals had no gap in HSE06 either.", "r²SCAN can give a metal moments that are too large, or that the real one lacks, and can choose the wrong order."], "values": {"mean_charges_e": {"Tl": 0.57, "Mn": 1.34, "Cr": 1.41, "S": -0.97}, "mean_basin_volumes_Å3": {"Tl": 26.5, "Mn": 10.3, "Cr": 10.0, "S": 23.5}}, "structure": {"cell": {"a": 6.271, "b": 10.926, "c": 7.624, "beta": 105.82}, "sites": [["Tl", "2a", 0, 0, 0], ["Tl", "4g", 0, 0.3327, 0], ["Mn", "4h", 0, 0.1663, 0.5], ["Cr", "2d", 0, 0.5, 0.5], ["S", "4i", 0.2315, 0, 0.6794], ["S", "8j", 0.2244, 0.3356, 0.6757]], "relaxed_in": "r²SCAN", "starting_structure": "a calculated one from the Alexandria database"}, "ground_state": {"method": "r²SCAN", "program": "our DFT code", "energy_above_hull_meV_per_atom": 22, "magnetic_order": "ferromagnetic"}, "run_times": {"this_property": ["Our DFT code, r²SCAN single point with Bader charges (12 atoms, 8×8×8 k-mesh, spin-polarised): 96 s on 16 vCPUs (Intel Xeon)."]}}